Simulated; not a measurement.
{"formula": "InTe", "space_group": "C2/m", "property": "refractive index and optical absorption", "method": {"name": "r²SCAN+rVV10 by independent particles, moved to HSE06's gap, without excitons, local fields, phonons or spin–orbit coupling", "program": "dft", "known_error": "In our tests on 54 crystals with direct gaps over 1.2 eV, it missed the refractive index measured below the gap by 3% on average, while Abbe numbers were about a quarter too high, and absorption near the edge was often only half the measured."}, "notes": ["Local fields would lower the index and the absorption most for light polarised perpendicular to its layers. In our tests on four layered semiconductors, that index less the one within the layers was 0.2 to 0.6 too high, so a large birefringence may be half the real one, and a small one many times too small or of the wrong sign. If p, d or f levels of Te form a band edge, spin–orbit coupling mixes them, which can shrink the spread between polarisations.", "Coordinates of k are in the reciprocal axes of the conventional cell."], "caution": "Some of these results are doubtful; see the notes after them.", "values": {"refractive_index_at_long_wavelengths": 3.63, "electronic_permittivity": 13.1, "refractive_index_at_589_nm": 4.78, "refractive_index_at_589_nm_by_polarisation": {"along c": 3.91, "along b": 4.48, "perpendicular to the bc plane": 5.76}, "birefringence_at_long_wavelengths": 0.595, "birefringence_at_589_nm": 1.851, "abbe_number": null, "onset_of_direct_absorption_at_1_per_μm_eV": 1.03, "onset_above_band_gap_eV": 0.38, "onset_of_direct_absorption_at_10_per_μm_eV": 1.95, "direct_absorption_at_589_nm_per_μm": 14, "efficiency_of_an_ideal_solar_cell_0.5_μm_thick_by_direct_absorption_percent": 15.4}, "structure": {"cell": {"a": 12.181, "b": 4.417, "c": 5.07, "beta": 109.17}, "sites": [["In", "4i", 0.1097, 0, 0.4605], ["Te", "4i", 0.3431, 0, 0.8542]], "relaxed_in": "r²SCAN+rVV10", "starting_structure": "a calculated one from the Alexandria database"}, "ground_state": {"method": "r²SCAN+rVV10", "program": "dft", "energy_above_hull_meV_per_atom": 31, "magnetic_order": "none"}, "notes_on_the_results": {"notes": ["Every transition is moved up by 0.27 eV, which makes the least direct gap 0.90 eV, as in HSE06. The band gap in HSE06 is 0.65 eV, and without phonons nothing is absorbed between the two.", "The transition across r²SCAN+rVV10's least direct gap, at the zone-boundary point k = (0, 0, 0.5), is allowed: its Kane energy 2|p|²/m is 2.44 eV, as a mean over polarisations.", "Some polarisation reaches 1 per μm at 0.91 eV, and at 1.50 eV all of them do, a spread of 0.59 eV. The first polarisation lies at 14° from c and the last along b, 90° apart.", "Up to 8 eV, the mean ε₂, smoothed by 0.1 eV, has peaks of 24 at 2.7 eV and 14 at 4.5 eV.", "Light of 589 nm lies above the direct gap, so the index there is the real part of a complex one, which we haven't tested and which can change fast with the wavelength. The mean index rises by 0.7720 from 656 to 486 nm, for an Abbe number of 4.9, which doesn't count, since the crystal absorbs at or near those wavelengths.", "Sunlight (AM1.5G) offers 61.1 mA/cm² above the band gap of 0.65 eV, of which a film 500 nm thick on a mirror, with no reflection at its front, absorbs 45.7 by direct transitions. With only the radiative loss of a perfect absorber with that gap, a film's efficiency would be 15.4%.", "Spin–orbit coupling, which is left out, narrows the band gap by 0.05 eV, but hardly changes the least direct one.", "The onsets share the error of HSE06's gap. In our tests on 27 semiconductors to which it gave under 1 eV, HSE06 missed the measured gap by 0.2 eV on average.", "The remaining notes are on the crystal's structure and ground state.", "The crystal lies 31 meV per atom above another structure of this formula, one built by analogy with a form of InSe, in space group R3m.", "In r²SCAN+rVV10, a gap as narrow as this crystal's is often half the real one, or less."]}, "run_times": {"this_property": ["HSE06 single point with band energies (4 atoms, 120 k-points, bands at 7 k-points): 13 s on 16 vCPUs (AMD EPYC).", "r²SCAN+rVV10 single point with independent-particle optics (4 atoms, 240 k-points, 120-point k-mesh for the optics, 52 bands, k·p interpolation between the k-points): 33 s on 4 vCPUs (AMD EPYC).", "r²SCAN+rVV10 single point with independent-particle optics (4 atoms, 240 k-points, 1 k-point for the optics, 8 empty bands): 14 s on 4 vCPUs (AMD EPYC).", "Together these used 6.6 vCPU-minutes."]}}